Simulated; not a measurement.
{"formula": "Ti3InC", "space_group": "Pm-3m", "property": "optical response and colour of a metal", "method": {"name": "r²SCAN", "program": "dft", "known_error": "In our tests on 21 metals, its reflectance near 633 nm missed the measured one by 4 percentage points in the median, but by 19 to 28 in copper, TiN and AuAl₂, and in an earlier test by 38 in VN."}, "notes": ["The spectrum is that of independent particles, without local fields or spin–orbit coupling. The free electrons' damping isn't calculated, but taken as 0.1 eV. The transitions between bands are smeared by 0.1 eV, and their lifetimes, which would smooth peaks and dips, are left out.", "A reflectance is a flat surface's at normal incidence, and the colour is that of its mirror reflection in daylight. They and ε are means over polarisations. The film is free-standing and has that mean ε, and the sunlight is AM1.5G. The sphere is far smaller than the wavelength, and a value for a range is a mean over photon energy.", "The lowest plasmon is taken as the first energy at which ε₁ rises through zero with an ε₂ under 2, or under 5 if that zero is sharp. The strongest peak of energy loss can lie far higher. Over 8 eV ε₁ often grazes zero, so the plasmon can be many eV wide, and another zero could have counted. Its energy hasn't been tested against measurement."], "structure": {"cell": {"a": 4.232}, "sites": [["Ti", "3c", 0, 0.5, 0.5], ["In", "1a", 0, 0, 0], ["C", "1b", 0.5, 0.5, 0.5]], "relaxed_in": "r²SCAN", "starting_structure": "a calculated one from the Materials Project"}, "values": {"unscreened_plasma_energy_of_free_electrons_eV": 2.85, "lowest_plasmon_eV": 15.04, "interband_onset_eV": null, "reflectance_percent": {"450 nm": 61, "550 nm": 50, "633 nm": 47, "650 nm": 47}, "permittivity_at_633_nm": {"ε1": 13, "ε2": 18}, "interband_ε2": {"0.5 eV": 25, "0.75 eV": 26, "1 eV": 20, "1.25 eV": 18, "1.5 eV": 15, "2 eV": 17, "3 eV": 12, "5 eV": 12}, "colour_CIELAB": {"L*": 76, "a*": -1, "b*": -10, "C*": 11}, "sunlight_absorbed_by_an_opaque_piece_percent": 50, "daylight_through_a_10_nm_film_percent": 20, "absorption_of_a_small_sphere_in_water_um2_per_um3": {"400 to 700 nm": 11, "700 to 1350 nm": 4.9}, "mean_interband_ε2_from_800_to_2500_nm": 21}, "ground_state": {"method": "r²SCAN", "program": "dft", "energy_above_hull_meV_per_atom": 0, "magnetic_order": "none"}, "notes_on_the_results": {"notes": ["The mean ε₁ first rises through zero at 0.42 eV, but with an ε₂ of 31 that is too damped to count as a plasmon. The lowest zero that is sharp, or has little loss, is the plasmon at 15.04 eV.", "Up to 8 eV, the mean ε₂ of the transitions between bands has local peaks of 27 at 0.6 eV, 34 at 2.5 eV and 16 at 5.7 eV. It is already over 1 at 0.3 eV, the lowest energy that is looked at, so no onset is given. A clear window, in which it stays under 1 just above the plasmon, is looked for only where the plasmon lies under 5 eV.", "Between 0.5 and 5 eV, a small sphere of it in water absorbs with its most prominent peak at 4.12 eV, where its cross-section for each volume is 43 μm² per μm³ and ε is 0.49 + 8.3i. The sphere's plasmon needs ε₁ near −3.5 and a small ε₂."]}, "run_times": {"this_property": ["r²SCAN single point with independent-particle optics (5 atoms, 864 k-points, 39 empty bands): 83 s on 4 vCPUs (Intel Xeon)."]}}